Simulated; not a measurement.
{"formula": "C13H14AgF3N2O5S", "space_group": "P-1", "property": "orbital make-up of the electronic states", "method": {"name": "r²SCAN+rVV10, with Löwdin's projections of the states", "program": "our DFT code", "known_error": "In our tests on 61 crystals, our DFT code and VASP agreed within 0.05 eV on a centre and 1 point on a share nine times in ten, but another choice of orbitals often changes a share by 10 to 60% of itself, and typically moves a centre by 0.1 eV, or by 0.3 for an early metal's d and 0.7 for a metal's p."}, "notes": ["Our DFT code projects the states on free atoms' orbitals, made orthogonal by Löwdin's method, and our own script averages over energy, so counts and shares are approximate.", "A shell's centre is the mean energy of the middle 80% of its filled states, over all its element's atoms, and its marks are the means around their 10% and 90% points. Its count includes its share of the bonds, so a formally empty shell has one too.", "Energies are from the valence-band top, and states are counted down to −12 eV. A shell may have gaps between its marks, so its centre is a mean and needn't be a level. Weight in a distant band can pull a mark far out, and the centre too.", "The shares of the highest filled and the lowest empty state are means over any states that are degenerate with them. Those within 0.3 eV can differ, since a flatter band nearby can outweigh that state.", "The rest of the states lies in shells that aren't named, such as most elements' outer s, or in no orbital, as between the atoms. Most metals' empty p shells aren't projected on, so their neighbours' counts and shares take in part of that weight.", "The remaining notes are on the crystal's structure and ground state.", "r²SCAN+rVV10 puts Cu's and Ag's filled d levels too high, so such a compound's gap is typically 0.6 to 1.1 eV too narrow, and can close."], "values": {"filled_shells": {"Ag 4d": {"electrons_per_atom": 9.8, "centre_eV": -2.13, "lower_mark_eV": -3.8, "upper_mark_eV": -0.9}, "C 2p": {"electrons_per_atom": 2.7, "centre_eV": -5.7, "lower_mark_eV": -10.3, "upper_mark_eV": -1.9}, "O 2p": {"electrons_per_atom": 4.6, "centre_eV": -4.15, "lower_mark_eV": -7.9, "upper_mark_eV": -1.6}, "N 2p": {"electrons_per_atom": 3.6, "centre_eV": -5.09, "lower_mark_eV": -10.2, "upper_mark_eV": -1.6}, "H 1s": {"electrons_per_atom": 0.7, "centre_eV": -6.03, "lower_mark_eV": -10.1, "upper_mark_eV": -3.3}, "S 3p": {"electrons_per_atom": 1.4, "centre_eV": -7.0, "lower_mark_eV": -10.9, "upper_mark_eV": -5.2}, "F 2p": {"electrons_per_atom": 5.1, "centre_eV": -6.95, "lower_mark_eV": -10.4, "upper_mark_eV": -5.1}}, "shares_within_0.3_eV_of_the_valence_band_top_percent": {"Ag 4d": 51, "N 2p": 17, "C 2p": 10, "O 2p": 4, "H 1s": 1, "the rest": 16}, "shares_within_0.3_eV_of_the_conduction_band_bottom_percent": {"C 2p": 67, "N 2p": 21, "O 2p": 2, "H 1s": 1, "Ag 4d": 1, "the rest": 10}, "shares_of_the_highest_filled_state_percent": {"Ag 4d": 49, "N 2p": 17, "C 2p": 12, "O 2p": 5, "H 1s": 1, "the rest": 15}, "shares_of_the_lowest_empty_state_percent": {"C 2p": 66, "N 2p": 20, "O 2p": 2, "H 1s": 1, "the rest": 11}}, "structure": {"cell": {"a": 7.048, "b": 10.819, "c": 11.719, "alpha": 70.52, "beta": 75.88, "gamma": 72.03}, "sites": [["Ag", "2i", 0.1761, 0.0204, 0.4018], ["C", "2i", 0.037, 0.7322, 0.9491], ["C", "2i", 0.0474, 0.1629, 0.1441], ["C", "2i", 0.0478, 0.7012, 0.7252], ["C", "2i", 0.113, 0.5749, 0.5821], ["C", "2i", 0.1342, 0.608, 0.9259], ["C", "2i", 0.1397, 0.5902, 0.8133], ["C", "2i", 0.2499, 0.1036, 0.722], ["C", "2i", 0.3571, 0.9213, 0.6331], ["C", "2i", 0.4289, 0.333, 0.3807], ["C", "2i", 0.4279, 0.2922, 0.2803], ["C", "2i", 0.4386, 0.7945, 0.0769], ["C", "2i", 0.4667, 0.8368, 0.727], ["C", "2i", 0.4599, 0.7571, 0.5302], ["O", "2i", 0.0383, 0.7009, 0.6127], ["O", "2i", 0.1929, 0.6515, 0.2251], ["O", "2i", 0.2453, 0.047, 0.6286], ["O", "2i", 0.2224, 0.8466, 0.2755], ["O", "2i", 0.4996, 0.6421, 0.2946], ["N", "2i", 0.0413, 0.1777, 0.2543], ["N", "2i", 0.3535, 0.8815, 0.5373], ["H", "2i", 0.029, 0.7469, 0.0373], ["H", "2i", 0.0318, 0.5008, 0.6448], ["H", "2i", 0.0835, 0.5991, 0.4892], ["H", "2i", 0.1224, 0.0627, 0.1338], ["H", "2i", 0.1592, 0.2071, 0.6979], ["H", "2i", 0.183, 0.0484, 0.8114], ["H", "2i", 0.2059, 0.5245, 0.996], ["H", "2i", 0.2173, 0.495, 0.7929], ["H", "2i", 0.2746, 0.5357, 0.585], ["H", "2i", 0.405, 0.1018, 0.7239], ["H", "2i", 0.35, 0.4338, 0.3874], ["H", "2i", 0.3453, 0.3615, 0.2075], ["H", "2i", 0.4645, 0.8704, 0.8044], ["H", "2i", 0.4522, 0.7305, 0.4504], ["S", "2i", 0.3249, 0.725, 0.2365], ["F", "2i", 0.2971, 0.8854, 0.0118], ["F", "2i", 0.4226, 0.1426, 0.9269], ["F", "2i", 0.4715, 0.303, 0.9796]], "relaxed_in": "r²SCAN+rVV10", "starting_structure": "a measured one from the Crystallography Open Database"}, "ground_state": {"method": "r²SCAN+rVV10", "program": "our DFT code", "energy_above_hull_meV_per_atom": 297, "magnetic_order": "none"}, "notes_on_the_results": {"notes": ["What a shell has below the lowest energy that is counted, as in the 2s bands of N, O and F, is left out, so its count can be short. That limit may run through a band here, so the marks and centres of C 2p, N 2p, H 1s, S 3p and F 2p may depend on it.", "The remaining notes are on the crystal's structure and ground state.", "Its volume ends 6% smaller than in the measured structure from which it began. The calculation leaves out thermal and zero-point expansion."]}, "run_times": {"this_property": ["Our DFT code, r²SCAN+rVV10 single point with density of states (78 atoms, 36 k-points, 270-point k-mesh for the density of states): 8.8 min on 16 vCPUs (Intel Xeon)."]}}